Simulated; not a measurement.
{"material": "amorphous Ta₀.₉Sc₀.₁O₂.₄ on monolayer WS₂", "family": "amorphous insulators on monolayer channels", "design": {"channel": "WS2", "host": "Ta", "guest": "Sc", "share": 0.1, "nitrogen": 0}, "what": "one periodic stack of amorphous Ta₀.₉Sc₀.₁O₂.₄ and monolayer WS₂, with two interfaces", "formula": "Sc3Ta29W12H8O81S24", "method": "A stack is periodic, with one perfect trigonal prismatic sheet of 12 formula units between the two faces of a film of the insulator. The film was melted and quenched alone by the learned potential PET-MAD, with every mass set to 25 u, and four hydrogens on each face, which extra anions balance (two H₂O in an oxide). Restraints kept it within 21 Å, the anions apart, and each hydrogen on an anion near its face. That potential, with D3's dispersion, laid the sheet on the film and set the stack's height. Then r²SCAN+rVV10 relaxed its atoms for up to about eight steps at Γ, and r²SCAN at one other k-point lined up the sheet and the film's middle by the potentials at their atoms. The insulator's edges are medians over 6 cells of the glass alone, which PET-MAD quenched and r²SCAN relaxed. They are from PBE0 with 1/ε∞ of exact exchange, in one snapshot of PET-MAD's zero-point and 300 K vibrations. The sheet is cut from the 2H crystal, as r²SCAN+rVV10 relaxes that. Its edges are the free sheet's in HSE06, each moved as spin–orbit coupling moves r²SCAN's. The code is our DFT code, but for the crystal, the spin–orbit shifts and the glass's ε∞, which are VASP's.", "check_against_measurements": {"summary": "This method failed its check, against 20 barriers for holes by photoemission on MoS₂ and WS₂ of one or more layers. A change of insulator was 1.31 eV off (root mean square), where 0.5 was allowed and predicting no change gives 1.28. The values were 1.0 eV off, and the worst, one each of TiO₂ and ZnO, 2.5 eV. Three changes of channel on silica were 0.95 eV off, against 0.57. Six conduction edges by internal photoemission were from 0.4 eV too low to 1.4 eV too high. These figures are from before hydrogen was tethered to the anions in the melt. The channel's gap, which the barrier for electrons subtracts, is unchecked, as are the density, the permittivity and the bonds.", "properties": {}}, "caveats": ["The barriers rest on the dipoles of the film's faces, which the potential and the assumed amount of hydrogen set, and the standard errors leave that out. The potential feels no long-range field, and nothing keeps a film unpolarised. So a stack's barriers are for the film's middle, between faces whose own can differ by 2 eV. An insulator that is grown on a sheet may meet it quite differently, and its screening of the sheet's gap isn't included.", "A stack has a gap if r²SCAN gives it over 0.3 eV at its one k-point. The others are averaged in, and the mean is unsound if they are the majority.", "By our own rule, a cell is partly crystallised if its cations' strongest Bragg peak is over half a perfect crystal's. Glassy ones have 0.15 to 0.4 of it, and some lie between.", "The hybrid's gaps of these glasses can miss those of real films by about 2 eV either way. Silica's is 9.9 eV against a measured 8.9 (Afanas'ev and Stesmans, 2000).", "The quick quench leaves defects in some films, such as molecules of water, or silicon with under four anions."], "this_stack": {"electron_barrier_ev": 1.127, "hole_barrier_ev": 2.36, "r2scan_gap_at_one_k_point_ev": 2.475}, "mean_of_all_stacks": {"electron_barrier_ev": 0.782, "hole_barrier_ev": 2.702, "percent_with_a_gap": 100.0}, "partly_crystallised": false, "strongest_bragg_peak_of_the_cations": 0.199, "closest_pair_across_without_hydrogen": {"atoms": "S–O", "angstrom": 3.1}, "hydrogens_on_no_anion": 0, "oxygens_with_two_or_more_hydrogens": 1, "quench_ps": 14.4, "structure_from_learned_potential": {"lattice_angstrom": [[10.97, 0.0, 0.0], [-5.485, 9.5, 0.0], [0.0, 0.0, 24.694]], "sites_fractional": [["W", 0.1475, 0.65, 0.0655], ["S", 0.8144, 0.3161, 0.0024], ["S", 0.8151, 0.3173, 0.129], ["W", 0.3149, 0.9829, 0.0661], ["S", 0.9814, 0.6499, 0.0021], ["S", 0.9809, 0.6495, 0.1287], ["W", 0.1481, 0.1515, 0.0657], ["S", 0.8137, 0.8164, 0.0024], ["S", 0.8141, 0.8166, 0.1291], ["W", 0.315, 0.4831, 0.066], ["S", 0.9814, 0.1501, 0.0023], ["S", 0.9812, 0.1504, 0.129], ["W", 0.4815, 0.8172, 0.0661], ["S", 0.1486, 0.4836, 0.0026], ["S", 0.1481, 0.4843, 0.1289], ["W", 0.4814, 0.3168, 0.066], ["S", 0.1477, 0.983, 0.0036], ["S", 0.1458, 0.9829, 0.1279], ["W", 0.6478, 0.6496, 0.0659], ["S", 0.3152, 0.3167, 0.0025], ["S", 0.3147, 0.3166, 0.1293], ["W", 0.8142, 0.9832, 0.0658], ["S", 0.4813, 0.6506, 0.0028], ["S", 0.4814, 0.6508, 0.1293], ["W", 0.6487, 0.1499, 0.0662], ["S", 0.3152, 0.8174, 0.0025], ["S", 0.3133, 0.8158, 0.1289], ["W", 0.8145, 0.4833, 0.0655], ["S", 0.4815, 0.1496, 0.003], ["S", 0.4818, 0.1495, 0.1295], ["W", 0.9791, 0.8147, 0.0656], ["S", 0.6475, 0.483, 0.0023], ["S", 0.6486, 0.4834, 0.1291], ["W", 0.9813, 0.3168, 0.0657], ["S", 0.6474, 0.9833, 0.0027], ["S", 0.6479, 0.9835, 0.1294], ["O", 0.8377, 0.3963, 0.5387], ["Ta", 0.1247, 0.9021, 0.2949], ["O", 0.6564, 0.0805, 0.7466], ["Ta", 0.2345, 0.9849, 0.4819], ["O", 0.6709, 0.7094, 0.5867], ["O", 0.095, 0.0769, 0.6468], ["O", 0.0549, 0.9187, 0.4441], ["O", 0.6398, 0.508, 0.261], ["O", 0.0642, 0.7895, 0.3564], ["O", 0.9822, 0.3729, 0.4712], ["O", 0.2213, 0.4329, 0.395], ["Ta", 0.7858, 0.371, 0.4537], ["Ta", 0.6295, 0.1783, 0.681], ["O", 0.9349, 0.7788, 0.6239], ["O", 0.0094, 0.9064, 0.821], ["O", 0.7812, 0.6336, 0.3542], ["O", 0.6968, 0.4994, 0.6252], ["O", 0.7871, 0.8962, 0.6545], ["Ta", 0.9477, 0.2931, 0.5471], ["O", 0.2717, 0.8663, 0.436], ["O", 0.5426, 0.9495, 0.4484], ["Ta", 0.5744, 0.0362, 0.5158], ["O", 0.6939, 0.1634, 0.2512], ["O", 0.4496, 0.87, 0.2422], ["O", 0.8657, 0.1339, 0.613], ["O", 0.0493, 0.2878, 0.6945], ["Ta", 0.5186, 0.306, 0.7846], ["O", 0.8104, 0.3232, 0.6988], ["O", 0.8167, 0.7261, 0.4754], ["O", 0.3824, 0.7521, 0.7415], ["O", 0.5785, 0.932, 0.5779], ["O", 0.111, 0.2824, 0.5338], ["Ta", 0.4593, 0.6055, 0.7623], ["O", 0.5884, 0.7018, 0.3121], ["O", 0.8321, 0.8673, 0.3919], ["O", 0.9217, 0.5672, 0.4359], ["O", 0.3211, 0.1284, 0.7855], ["Sc", 0.4236, 0.5723, 0.3708], ["O", 0.5888, 0.6308, 0.7042], ["O", 0.7938, 0.1103, 0.5184], ["Ta", 0.6503, 0.3716, 0.5694], ["O", 0.5486, 0.9389, 0.8561], ["O", 0.3114, 0.588, 0.8204], ["O", 0.8074, 0.2527, 0.4019], ["O", 0.3136, 0.4905, 0.7174], ["Ta", 0.9181, 0.726, 0.4117], ["O", 0.6219, 0.2258, 0.4956], ["O", 0.7097, 0.4369, 0.7828], ["O", 0.5695, 0.1958, 0.8333], ["O", 0.7845, 0.0079, 0.308], ["O", 0.4389, 0.3941, 0.3526], ["Ta", 0.8949, 0.485, 0.7504], ["O", 0.1132, 0.8402, 0.5338], ["Ta", 0.4175, 0.9032, 0.3862], ["Ta", 0.0865, 0.9322, 0.5918], ["O", 0.3365, 0.1453, 0.429], ["Ta", 0.7731, 0.1827, 0.3182], ["O", 0.2723, 0.8303, 0.8421], ["Ta", 0.7045, 0.1379, 0.8161], ["O", 0.2676, 0.6732, 0.6423], ["O", 0.0189, 0.6009, 0.8091], ["O", 0.4539, 0.2912, 0.5773], ["O", 0.7941, 0.3837, 0.3122], ["O", 0.2468, 0.0394, 0.8855], ["O", 0.5822, 0.0467, 0.3451], ["O", 0.6418, 0.2038, 0.6057], ["Ta", 0.305, 0.8362, 0.6809], ["O", 0.9326, 0.9631, 0.5514], ["O", 0.1808, 0.1032, 0.3205], ["O", 0.9386, 0.868, 0.2787], ["O", 0.2785, 0.0046, 0.2361], ["O", 0.6835, 0.8418, 0.5035], ["O", 0.2137, 0.1091, 0.5387], ["O", 0.3923, 0.0001, 0.526], ["O", 0.1039, 0.7486, 0.2503], ["O", 0.6643, 0.4848, 0.5093], ["O", 0.6583, 0.3829, 0.4054], ["O", 0.0394, 0.42, 0.6059], ["Ta", 0.7762, 0.8387, 0.3205], ["Ta", 0.2157, 0.673, 0.7916], ["O", 0.4665, 0.4443, 0.7954], ["O", 0.3269, 0.9812, 0.3362], ["Ta", 0.9537, 0.1014, 0.6742], ["O", 0.2749, 0.3961, 0.6212], ["O", 0.5242, 0.2534, 0.7108], ["O", 0.865, 0.595, 0.7033], ["Ta", 0.663, 0.4337, 0.328], ["O", 0.855, 0.3102, 0.8053], ["O", 0.0983, 0.5427, 0.7255], ["O", 0.9758, 0.2758, 0.3287], ["Sc", 0.4826, 0.0476, 0.2672], ["Ta", 0.3524, 0.1952, 0.3555], ["O", 0.2061, 0.8425, 0.7467], ["O", 0.5087, 0.2341, 0.3092], ["O", 0.8142, 0.0466, 0.8482], ["Ta", 0.7455, 0.9188, 0.5791], ["Ta", 0.1752, 0.4732, 0.663], ["O", 0.0078, 0.1431, 0.4283], ["Ta", 0.2989, 0.3216, 0.5582], ["Ta", 0.8369, 0.8847, 0.7893], ["Sc", 0.8917, 0.9587, 0.4688], ["O", 0.4846, 0.9816, 0.671], ["Ta", 0.758, 0.6811, 0.662], ["Ta", 0.204, 0.9556, 0.8165], ["O", 0.8447, 0.7887, 0.7327], ["O", 0.2208, 0.9144, 0.6372], ["O", 0.4214, 0.487, 0.523], ["Ta", 0.6195, 0.638, 0.5017], ["Ta", 0.0323, 0.3081, 0.4032], ["O", 0.6393, 0.7687, 0.8026], ["O", 0.3785, 0.7323, 0.3641], ["O", 0.893, 0.0466, 0.7484], ["O", 0.5448, 0.6258, 0.4343], ["H", 0.2589, 0.9355, 0.208], ["H", 0.492, 0.8127, 0.2477], ["H", 0.0381, 0.6534, 0.2608], ["H", 0.5984, 0.568, 0.2615], ["H", 0.91, 0.1195, 0.8553], ["H", 0.565, 0.8609, 0.8478], ["H", 0.2208, 0.0044, 0.9221], ["H", 0.4456, 0.902, 0.8542]]}, "structure_after_r2scan": {"lattice_angstrom": [[10.97, 0.0, 0.0], [-5.485, 9.5, 0.0], [0.0, 0.0, 24.694]], "sites_fractional": [["W", 0.1364, 0.5915, 0.0644], ["S", 0.8027, 0.2572, 0.0003], ["S", 0.8042, 0.2586, 0.1277], ["W", 0.3037, 0.9239, 0.0649], ["S", 0.9696, 0.5906, 0.0005], ["S", 0.9688, 0.59, 0.128], ["W", 0.1366, 0.0923, 0.0642], ["S", 0.802, 0.7571, 0.0009], ["S", 0.8026, 0.7573, 0.1283], ["W", 0.3032, 0.4247, 0.0646], ["S", 0.9696, 0.091, 0.0006], ["S", 0.9699, 0.0919, 0.1279], ["W", 0.4697, 0.758, 0.0649], ["S", 0.1371, 0.4252, 0.0008], ["S", 0.1359, 0.4244, 0.1279], ["W", 0.4697, 0.2579, 0.0647], ["S", 0.1359, 0.9233, 0.0018], ["S", 0.1339, 0.9234, 0.1267], ["W", 0.636, 0.5908, 0.0647], ["S", 0.3038, 0.2587, 0.0009], ["S", 0.3028, 0.258, 0.1282], ["W", 0.8032, 0.9244, 0.0645], ["S", 0.4697, 0.5916, 0.0012], ["S", 0.4697, 0.5912, 0.1285], ["W", 0.6374, 0.0911, 0.0646], ["S", 0.3037, 0.7582, 0.001], ["S", 0.3027, 0.7572, 0.1286], ["W", 0.8028, 0.424, 0.064], ["S", 0.4702, 0.091, 0.0013], ["S", 0.4714, 0.0915, 0.1283], ["W", 0.9678, 0.7556, 0.0643], ["S", 0.6356, 0.4242, 0.0008], ["S", 0.6368, 0.4242, 0.1281], ["W", 0.9697, 0.2579, 0.064], ["S", 0.6365, 0.9241, 0.0011], ["S", 0.6372, 0.9247, 0.1284], ["O", 0.8424, 0.4116, 0.5391], ["Ta", 0.1237, 0.9246, 0.2941], ["O", 0.6627, 0.0996, 0.7493], ["Ta", 0.2385, 0.9992, 0.4813], ["O", 0.677, 0.7279, 0.587], ["O", 0.1012, 0.097, 0.6458], ["O", 0.0584, 0.9365, 0.4441], ["O", 0.641, 0.5272, 0.261], ["O", 0.0647, 0.8066, 0.3545], ["O", 0.9851, 0.3884, 0.4713], ["O", 0.2209, 0.4492, 0.3937], ["Ta", 0.7906, 0.3919, 0.4537], ["Ta", 0.6357, 0.1973, 0.6835], ["O", 0.9401, 0.7984, 0.625], ["O", 0.0159, 0.9268, 0.8212], ["O", 0.7805, 0.6505, 0.355], ["O", 0.7022, 0.518, 0.6251], ["O", 0.7922, 0.9158, 0.6549], ["Ta", 0.9539, 0.31, 0.5467], ["O", 0.2737, 0.8821, 0.4344], ["O", 0.5432, 0.9628, 0.4456], ["Ta", 0.5793, 0.0492, 0.513], ["O", 0.6919, 0.1749, 0.25], ["O", 0.4422, 0.8793, 0.2576], ["O", 0.8713, 0.1526, 0.6128], ["O", 0.0549, 0.3054, 0.6952], ["Ta", 0.5239, 0.3266, 0.7861], ["O", 0.8172, 0.3414, 0.701], ["O", 0.8211, 0.7438, 0.4758], ["O", 0.388, 0.7679, 0.7423], ["O", 0.5837, 0.9516, 0.5777], ["O", 0.117, 0.2983, 0.5332], ["Ta", 0.4653, 0.6258, 0.7627], ["O", 0.5858, 0.7145, 0.3122], ["O", 0.8353, 0.8844, 0.3924], ["O", 0.9257, 0.5864, 0.4357], ["O", 0.3259, 0.1481, 0.7865], ["Sc", 0.4252, 0.5868, 0.3712], ["O", 0.5937, 0.6502, 0.7044], ["O", 0.8008, 0.1229, 0.5181], ["Ta", 0.6569, 0.3887, 0.5703], ["O", 0.5526, 0.9596, 0.8598], ["O", 0.3162, 0.6048, 0.8211], ["O", 0.8151, 0.2767, 0.4007], ["O", 0.3198, 0.5079, 0.7174], ["Ta", 0.9219, 0.7455, 0.4108], ["O", 0.6288, 0.2388, 0.4953], ["O", 0.7153, 0.4578, 0.7844], ["O", 0.5754, 0.2178, 0.8347], ["O", 0.7773, 0.0189, 0.3105], ["O", 0.4434, 0.4107, 0.3535], ["Ta", 0.899, 0.5028, 0.7521], ["O", 0.117, 0.8558, 0.5338], ["Ta", 0.4178, 0.9191, 0.3834], ["Ta", 0.0917, 0.95, 0.5914], ["O", 0.3388, 0.162, 0.43], ["Ta", 0.7721, 0.1987, 0.3171], ["O", 0.2785, 0.8482, 0.8414], ["Ta", 0.7087, 0.1572, 0.8188], ["O", 0.2729, 0.6901, 0.6429], ["O", 0.0236, 0.6207, 0.8099], ["O", 0.4604, 0.3069, 0.5766], ["O", 0.7914, 0.3977, 0.3105], ["O", 0.255, 0.0514, 0.8865], ["O", 0.584, 0.0738, 0.3466], ["O", 0.649, 0.2248, 0.6086], ["Ta", 0.3105, 0.8536, 0.6809], ["O", 0.9361, 0.9775, 0.5514], ["O", 0.1797, 0.1227, 0.3219], ["O", 0.9361, 0.8863, 0.2787], ["O", 0.2815, 0.0389, 0.2373], ["O", 0.6849, 0.8581, 0.5036], ["O", 0.2187, 0.1244, 0.5392], ["O", 0.3973, 0.0138, 0.5243], ["O", 0.107, 0.7799, 0.2454], ["O", 0.6712, 0.4996, 0.5087], ["O", 0.6615, 0.399, 0.4051], ["O", 0.0461, 0.4355, 0.6058], ["Ta", 0.7738, 0.8521, 0.3213], ["Ta", 0.2206, 0.6897, 0.7923], ["O", 0.4716, 0.4646, 0.7967], ["O", 0.3255, 0.0018, 0.3362], ["Ta", 0.9591, 0.1189, 0.674], ["O", 0.2796, 0.4135, 0.6209], ["O", 0.5311, 0.274, 0.7124], ["O", 0.8672, 0.6112, 0.7041], ["Ta", 0.6627, 0.4497, 0.3274], ["O", 0.8594, 0.3292, 0.8073], ["O", 0.1032, 0.561, 0.7262], ["O", 0.975, 0.2874, 0.3272], ["Sc", 0.4804, 0.066, 0.2665], ["Ta", 0.3526, 0.2105, 0.3561], ["O", 0.2128, 0.8612, 0.7466], ["O", 0.5086, 0.2513, 0.3088], ["O", 0.8187, 0.0625, 0.8485], ["Ta", 0.7497, 0.9366, 0.5791], ["Ta", 0.1806, 0.4897, 0.6638], ["O", 0.0117, 0.1601, 0.4277], ["Ta", 0.3047, 0.3376, 0.5585], ["Ta", 0.8419, 0.9039, 0.7899], ["Sc", 0.8953, 0.9778, 0.4688], ["O", 0.4902, 0.0003, 0.6729], ["Ta", 0.764, 0.6996, 0.6629], ["Ta", 0.209, 0.9739, 0.816], ["O", 0.8491, 0.8067, 0.7334], ["O", 0.2255, 0.93, 0.6368], ["O", 0.4274, 0.5021, 0.5235], ["Ta", 0.6263, 0.6549, 0.5016], ["Ta", 0.032, 0.3227, 0.4019], ["O", 0.643, 0.7888, 0.8016], ["O", 0.3796, 0.7463, 0.3649], ["O", 0.9014, 0.065, 0.7485], ["O", 0.5493, 0.6398, 0.4346], ["H", 0.2547, 0.9813, 0.2049], ["H", 0.4701, 0.8119, 0.2674], ["H", 0.0351, 0.6834, 0.2515], ["H", 0.6005, 0.5883, 0.2626], ["H", 0.9144, 0.133, 0.8572], ["H", 0.5708, 0.8828, 0.8517], ["H", 0.2323, 0.996, 0.9193], ["H", 0.4494, 0.9218, 0.8568]]}, "definitions": "The barrier for holes is the channel's valence edge less the insulator's, and that for electrons is the insulator's conduction edge less the channel's. By our own rule, the glass's valence edge passes over one filled level for every 20 anions, which in oxides usually puts it 0.2 to 0.7 eV under the highest, and with nitrogen can put it further. Its conduction edge passes over up to as many empty levels that are spread over fewer than ten atoms.", "run_times": ["r²SCAN and HSE06 on the channel in our DFT code, 2 runs (3 to 12 atoms): 22 to 28 s each on 16 vCPUs (AMD EPYC, Intel Xeon).", "melt, quench and vibrations of the glass with PET-MAD, 6 runs (102 atoms): 1,667 to 2,326 s each on 4 vCPUs (AMD EPYC).", "r²SCAN relaxation of the glass in our DFT code, 6 runs (102 atoms): 134 to 610 s each on 16 vCPUs (AMD EPYC, Intel Xeon).", "levels of the glass in our DFT code, once with HSE06 and twice with dielectric-dependent PBE0, 6 runs (102 atoms): 219 to 523 s each on 16 vCPUs (AMD EPYC, Intel Xeon).", "melt and quench of the film with PET-MAD, 16 runs (121 atoms): 1,872 to 2,459 s each on 4 vCPUs (AMD EPYC).", "relaxation of the sheet on the film with PET-MAD and D3, 16 runs (157 atoms): 323 to 616 s each on 4 vCPUs (AMD EPYC).", "r²SCAN+rVV10 relaxation of the stack in our DFT code, 16 runs (157 atoms): 62 to 310 s each on 16 vCPUs (AMD EPYC, Intel Xeon)."]}